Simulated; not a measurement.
{"material": "GaSe-type AlTe on InSe, parallel", "series": ["One layer on InSe, parallel, on a common lattice: the upper layer changes", "GaSe-type AlTe on one layer, parallel, on a common lattice: the lower layer changes"], "method": "Plane-wave PAW DFT in VASP, with static nuclei and a dipole correction, for a free-standing stack. It's relaxed in r²SCAN+rVV10 at 380 eV and 12×12 k-points, and again in each of rev-vdW-DF2, optB86b-vdW and LDA, on that method's own lattice. The layers are strained to one lattice, at which their tensions cancel, so there is no moiré. HSE06-D3(BJ) gives single points on the r²SCAN+rVV10 structures, at 380 eV and 9×9 k-points. Levels are generalised Kohn–Sham ones, on the mesh and the lines of symmetry, or for HSE06 on its mesh and at the main method's edges and valleys. Spin–orbit coupling is left out unless it's named, and starts with spin were tried in r²SCAN+rVV10. Each layer's type of structure is assumed, and it may never have been made in that form. The whole upper layer is shifted along the cell's long diagonal, and at each shift only its mean place in the plane is held. Each stacking keeps its symmetry, which in the hollows is threefold. Barriers and stresses are read from a Fourier series through those energies and slopes. Real bilayers switch by moving their walls, so the barrier gives no coercive field. The FFT grids are set by hand, so that compared runs share them, and VASP warns wherever one is under its accurate size.", "definitions": "In the eclipsed stacking the facing anions lie over each other, and the hollow ones are a third and two thirds of the cell's long diagonal from it. A stacking's letters are its planes' sites from the bottom, with capitals for the anions and a space between layers. Two layers are parallel if the sites run the same way from the first plane of each to its second. The binding energy is against the layers alone on the same lattice, per area of one interface, and a spacing is between the facing planes of atoms. The potential's step is the electrostatic potential in the vacuum above less that below, and so is positive where the dipole points up. An electron's vacuum level is that much higher below than above. The polarisation is the dipole per area, which is ε₀ times the step. The moved electrons are those that cross the middle of a gap as the layers are put together.", "known_errors": ["Against measurements, r²SCAN+rVV10's mean absolute error, as a share of their mean, is 16% for the steps of BN's and four dichalcogenides' parallel stacks of 2 to 6 layers (chiefly Wang et al., arXiv:2108.07659, and Cao et al., arXiv:2407.20303; 14 values, mostly too low; 18% in changes between like cases, with 13 of 16 the right way; mark met); 2.8% for a BN bilayer's steps up to 1.7 GPa (arXiv:2609.30491; 5 values, mostly too high; 13% in changes between like cases, with 10 of 10 the right way; mark met); 6% for the splittings at K between the layers of WSe₂ (2 values; 36% in changes between like cases, with 1 of 1 the right way; mark met); 7% for bilayers' shear modes (10 values, mostly too low; 29% in changes between like cases, with 4 of 4 the right way; mark met); 6% for their breathing modes (7 values, mostly too low; 48% in changes between like cases, with 5 of 5 the right way; mark met); 51% for a shear wall's width in WS₂ (Weston et al., arXiv:1911.12664, who don't define it; 1 value, too high; mark missed); 0.3% for hexagonal layers' lattice constants, against their bulk crystals' (11 values, mostly too high; 2.2% in changes between like cases, with 53 of 53 the right way; mark met); 1.6% for the distances between layers' middles, against their bulk crystals' (13 values, mostly too high; 3.4% in changes between like cases, with 67 of 67 the right way; mark met). The marks are our own, and were set beforehand.", "Barriers and binding energies weren't checked against measurements. In an early sample of these bilayers, the bridge's energy differs from the RPA's by 6% (40 cases, and 30% at worst) in r²SCAN+rVV10, and by 77% (40 cases, mostly above, and 124% at worst) in HSE06-D3(BJ). Neither the RPA nor HSE06-D3(BJ) has its own spacings, on which that energy depends steeply.", "The LDA has no long-range dispersion. Its binding energies in an early sample of bilayers differ from r²SCAN+rVV10's by 34% (144 cases, mostly below, and 50% at worst).", "In an early sample, Quantum ESPRESSO differs from VASP by 7% (47 cases, mostly below, and at worst −9.9 against +1.9 mV) in the step, and 11% (56 cases, mostly below, and 18% at worst) in the bridge's energy. Each such percentage is the sum of the differences' sizes over the sum of the values'. A later case can differ by more than the sample's worst.", "A Janus layer's own step differs between the codes through Quantum ESPRESSO's potentials, which were made for PBE. In one MoSSe layer its step is 11% under VASP's with PseudoDojo's and 5% over with SG15's, while harder potentials move VASP's by under 2%.", "Band edges and gaps weren't checked against measurements. These methods' gaps, HSE06's included, are usually under a free layer's quasiparticle gap."], "layers_from_the_bottom": [{"layer": "InSe", "structure": "of GaSe's type", "r²SCAN+rVV10": {"own_lattice_constant_A": 4.005, "strain_percent": 0.93, "size_of_its_own_step_V": 0.0}}, {"layer": "GaSe-type AlTe", "structure": "of GaSe's type", "r²SCAN+rVV10": {"own_lattice_constant_A": 4.077, "strain_percent": -0.86, "size_of_its_own_step_V": 0.0}}], "symmetry": "The two hollow stackings aren't related by symmetry, so they can differ in energy, and their dipoles needn't be opposite.", "lattice_constant_A": {"r²SCAN+rVV10": 4.042, "rev-vdW-DF2": 4.062, "optB86b-vdW": 4.053, "LDA": 3.989}, "binding_energy_in_the_lower_hollow_meV_per_A2": {"r²SCAN+rVV10": 14.52, "LDA": 10.11}, "stackings": {"first hollow": {"sites": "AbbA BccB", "spacing_A": {"r²SCAN+rVV10": 3.351, "rev-vdW-DF2": 3.23, "optB86b-vdW": 3.228, "LDA": 3.096}, "potential's_step_mV": {"r²SCAN+rVV10": 98.3, "rev-vdW-DF2": 151.2, "optB86b-vdW": 141.2, "LDA": 149.1, "HSE06-D3(BJ)": 73.5}, "upward_force_left_on_the_upper_layer_eV_per_A_per_cell": {"HSE06-D3(BJ)": -0.102}, "electrons_moved_up_1e12_per_cm2": {"r²SCAN+rVV10": [-2.25]}, "shear_mode_of_rigid_layers_per_cm": {"r²SCAN+rVV10": 12.8, "optB86b-vdW": 13.4, "LDA": 14.4}, "breathing_mode_of_rigid_layers_per_cm": {"r²SCAN+rVV10": 23.3, "rev-vdW-DF2": 24.1, "optB86b-vdW": 24.2, "LDA": 25.3}, "gap_eV": {"r²SCAN+rVV10": 1.33, "rev-vdW-DF2": 0.973, "rev-vdW-DF2 with spin–orbit coupling": 0.921, "optB86b-vdW": 1.021, "LDA": 1.086, "HSE06": 1.654}, "valence_and_conduction_edges_against_the_vacuum_above_eV": {"r²SCAN+rVV10": [-5.454, -4.124], "rev-vdW-DF2": [-5.403, -4.43], "rev-vdW-DF2 with spin–orbit coupling": [-5.329, -4.408], "optB86b-vdW": [-5.377, -4.356], "LDA": [-5.362, -4.276], "HSE06": [-5.684, -4.029]}, "their_places": {"r²SCAN+rVV10": ["0.19 of the way from Γ to K, with 23% and 77% on the layers from the bottom", "Γ, with 91% and 9% on the layers from the bottom"], "rev-vdW-DF2 with spin–orbit coupling": ["0.19 of the way from Γ to K, with 27% and 73% on the layers from the bottom", "Γ, with 82% and 18% on the layers from the bottom"], "HSE06": ["0.19 of the way from Γ to K, with 23% and 77% on the layers from the bottom", "Γ, with 92% and 8% on the layers from the bottom"]}}, "second hollow": {"sites": "AbbA CaaC", "energy_over_the_first_hollow_meV_per_cell": {"r²SCAN+rVV10": 2.12, "rev-vdW-DF2": 0.97, "optB86b-vdW": 1.13, "LDA": 2.05, "HSE06-D3(BJ)": 2.3}, "spacing_A": {"r²SCAN+rVV10": 3.357, "rev-vdW-DF2": 3.222, "optB86b-vdW": 3.226, "LDA": 3.09}, "potential's_step_mV": {"r²SCAN+rVV10": 117.9, "rev-vdW-DF2": 187.0, "optB86b-vdW": 177.3, "LDA": 195.3, "HSE06-D3(BJ)": 92.4}, "upward_force_left_on_the_upper_layer_eV_per_A_per_cell": {"HSE06-D3(BJ)": -0.102}, "electrons_moved_up_1e12_per_cm2": {"r²SCAN+rVV10": [-3.17]}, "shear_mode_of_rigid_layers_per_cm": {"r²SCAN+rVV10": 12.5, "optB86b-vdW": 13.3, "LDA": 14.3}, "breathing_mode_of_rigid_layers_per_cm": {"r²SCAN+rVV10": 23.0, "rev-vdW-DF2": 23.9, "optB86b-vdW": 23.9, "LDA": 24.9}, "gap_eV": {"r²SCAN+rVV10": 1.329, "rev-vdW-DF2": 0.97, "rev-vdW-DF2 with spin–orbit coupling": 0.92, "optB86b-vdW": 1.019, "LDA": 1.083, "HSE06": 1.655}, "valence_and_conduction_edges_against_the_vacuum_above_eV": {"r²SCAN+rVV10": [-5.45, -4.122], "rev-vdW-DF2": [-5.389, -4.42], "rev-vdW-DF2 with spin–orbit coupling": [-5.318, -4.398], "optB86b-vdW": [-5.365, -4.346], "LDA": [-5.343, -4.26], "HSE06": [-5.681, -4.026]}, "their_places": {"r²SCAN+rVV10": ["0.19 of the way from Γ to K, with 23% and 77% on the layers from the bottom", "Γ, with 92% and 8% on the layers from the bottom"], "rev-vdW-DF2 with spin–orbit coupling": ["0.15 of the way from Γ to K, with 30% and 70% on the layers from the bottom", "Γ, with 83% and 17% on the layers from the bottom"], "HSE06": ["0.19 of the way from Γ to K, with 23% and 77% on the layers from the bottom", "Γ, with 93% and 7% on the layers from the bottom"]}}, "bridge": {"sites": "midway between the hollows", "energy_over_the_first_hollow_meV_per_cell": {"r²SCAN+rVV10": 18.35, "LDA": 21.1, "HSE06-D3(BJ)": 29.34}, "spacing_A": {"r²SCAN+rVV10": 3.49, "LDA": 3.248}, "potential's_step_mV": {"r²SCAN+rVV10": 99.3, "LDA": 162.9, "HSE06-D3(BJ)": 74.2}, "upward_force_left_on_the_upper_layer_eV_per_A_per_cell": {"HSE06-D3(BJ)": -0.098}}, "eclipsed": {"sites": "AbbA AbbA", "energy_over_the_first_hollow_meV_per_cell": {"r²SCAN+rVV10": 81.83, "LDA": 78.86, "HSE06-D3(BJ)": 135.27}, "spacing_A": {"r²SCAN+rVV10": 4.101, "rev-vdW-DF2": 3.973, "optB86b-vdW": 3.965, "LDA": 3.917}, "potential's_step_mV": {"r²SCAN+rVV10": 62.0, "rev-vdW-DF2": 124.8, "optB86b-vdW": 114.9, "LDA": 108.0, "HSE06-D3(BJ)": 39.2}, "upward_force_left_on_the_upper_layer_eV_per_A_per_cell": {"HSE06-D3(BJ)": -0.082}}}, "sliding_between_the_hollows": {"change_in_the_step_from_the_first_to_the_second_mV": {"r²SCAN+rVV10": 19.6, "rev-vdW-DF2": 35.9, "optB86b-vdW": 36.1, "LDA": 46.1, "HSE06-D3(BJ)": 18.9}, "half_the_change_in_polarisation_pC_per_m": {"r²SCAN+rVV10": 0.087, "rev-vdW-DF2": 0.159, "optB86b-vdW": 0.16, "LDA": 0.204, "HSE06-D3(BJ)": 0.084}, "methods_agree_on_that_change's_sign": "yes", "methods_agree_on_the_lower_hollow": "yes", "barrier_from_the_lower_hollow_meV_per_cell": {"r²SCAN+rVV10": 18.37, "LDA": 21.13}, "barrier_from_the_lower_hollow_meV_per_A2": {"r²SCAN+rVV10": 1.298, "LDA": 1.534}, "barrier_from_the_higher_hollow_meV_per_cell": {"r²SCAN+rVV10": 16.25, "LDA": 19.08}, "largest_shear_stress_out_of_the_lower_hollow_MPa": {"r²SCAN+rVV10": 274.0, "LDA": 330.0}}, "r²SCAN+rVV10_along_the_long_diagonal": {"shift_from_the_eclipsed_stacking_A": [0.0, 1.167, 2.334, 2.917, 3.501, 4.084, 4.668, 5.835], "energy_meV_per_cell": [81.83, 52.07, 0.0, 10.12, 18.35, 11.63, 2.12, 52.6], "spacing_A": [4.101, 3.778, 3.351, 3.424, 3.49, 3.427, 3.357, 3.783], "potential's_step_mV": [62.0, 79.4, 98.3, 97.9, 99.3, 109.4, 117.9, 80.6]}, "r²SCAN+rVV10_structure_in_the_first_hollow": {"cell_A": [[3.5008, -2.0212, 0.0], [3.5008, 2.0212, 0.0], [0.0, 0.0, 28.0]], "fractional_positions": {"Se": "0.0000 0.0000 0.2537; 0.0000 0.0000 0.4433", "In": "0.3333 0.3333 0.2987; 0.3333 0.3333 0.3983", "Te": "0.3333 0.3333 0.5630; 0.3333 0.3333 0.7463", "Al": "0.6667 0.6667 0.6089; 0.6667 0.6667 0.7004"}}, "run_times": ["r²SCAN+rVV10 relaxation in VASP, 8 runs (4 atoms): 87 to 314 s each on 8 vCPUs (AMD EPYC, Intel Xeon).", "r²SCAN+rVV10 relaxation in VASP, 7 runs (4 to 8 atoms): 197 to 631 s each on 16 vCPUs (AMD EPYC, Intel Xeon).", "r²SCAN+rVV10 relaxation in VASP, 6 runs (8 atoms): 593 to 1,213 s each on 32 vCPUs (AMD EPYC).", "r²SCAN+rVV10 single point and bands in VASP, 2 runs (8 atoms): 189 to 272 s each on 32 vCPUs (AMD EPYC, Intel Xeon).", "r²SCAN+rVV10 single points in VASP, 2 runs (8 atoms): 846 to 862 s each on 16 vCPUs (AMD EPYC, Intel Xeon).", "rev-vdW-DF2 relaxation in VASP, 13 runs (4 to 8 atoms): 69 to 423 s each on 8 vCPUs (AMD EPYC, Intel Xeon).", "rev-vdW-DF2 relaxation in VASP, 5 runs (8 atoms): 251 to 405 s each on 16 vCPUs (AMD EPYC, Intel Xeon).", "rev-vdW-DF2 single point and bands in VASP, 2 runs (8 atoms): 142 to 150 s each on 16 vCPUs (AMD EPYC).", "rev-vdW-DF2 single point and bands with spin–orbit coupling in VASP, 2 runs (8 atoms): 797 to 817 s each on 32 vCPUs (AMD EPYC).", "rev-vdW-DF2 single points in VASP, 2 runs (8 atoms): 334 to 559 s each on 8 vCPUs (AMD EPYC).", "optB86b-vdW relaxation in VASP, 13 runs (4 to 8 atoms): 47 to 290 s each on 8 vCPUs (AMD EPYC, Intel Xeon).", "optB86b-vdW relaxation in VASP, 5 runs (8 atoms): 223 to 806 s each on 16 vCPUs (AMD EPYC, Intel Xeon).", "optB86b-vdW single point and bands in VASP, 2 runs (8 atoms): 97 to 110 s each on 16 vCPUs (AMD EPYC).", "optB86b-vdW single points in VASP, 2 runs (8 atoms): 485 to 1,133 s each on 8 vCPUs (AMD EPYC).", "LDA relaxation in VASP, 13 runs (4 to 8 atoms): 25 to 290 s each on 8 vCPUs (AMD EPYC, Intel Xeon).", "LDA relaxation in VASP, 5 runs (8 atoms): 250 to 296 s each on 16 vCPUs (AMD EPYC, Intel Xeon).", "LDA single point and bands in VASP, 2 runs (8 atoms): 80 to 98 s each on 16 vCPUs (AMD EPYC, Intel Xeon).", "LDA single points in VASP, 2 runs (8 atoms): 392 to 639 s each on 8 vCPUs (AMD EPYC).", "HSE06-D3(BJ) single point in VASP, 4 runs (8 atoms): 1,513 to 2,361 s each on 32 vCPUs (AMD EPYC, Intel Xeon).", "r²SCAN+rVV10 single points with spin in VASP, 2 runs (8 atoms): 502 to 658 s each on 16 vCPUs (AMD EPYC, Intel Xeon).", "r²SCAN+rVV10 single points of the layers, together and alone, in VASP, 2 runs (8 atoms): 296 to 349 s each on 16 vCPUs (AMD EPYC, Intel Xeon)."]}